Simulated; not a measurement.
{"formula": "MoTeS", "space_group": "R3m", "property": "effective masses", "method": {"name": "r²SCAN+rVV10 without spin–orbit coupling or phonons, as the bare bands' conductivity masses, averaged over each edge's carriers at 300 K", "program": "The DFT code and BoltzTraP2 26.3.1", "known_error": "In our tests against HSE06 with spin–orbit coupling, r²SCAN's mean masses were 8% off for the electrons of 12 semiconductors and 13% off for the holes of nine, which were mostly too light."}, "notes": ["A carrier's mass is the harmonic mean over directions.", "The distance to the next band is the least at one k-point, among the states within 0.1 eV of the edge.", "Coordinates of k are in the reciprocal axes of the conventional cell.", "The remaining notes are on the crystal's structure and ground state.", "Without spin–orbit coupling, a narrow gap in r²SCAN+rVV10 of a compound of Sb, Te, Hg or Tl can be too wide as well as too narrow."], "structure": {"cell": {"a": 3.355, "c": 19.643}, "sites": [["Mo", "3a", 0, 0, 0], ["Te", "3a", 0, 0, 0.4298], ["S", "3a", 0, 0, 0.2588]], "relaxed_in": "r²SCAN+rVV10", "starting_structure": "a calculated one from the Open Quantum Materials Database"}, "values": {"electron_mass_mₑ": 0.69, "electron_masses_by_direction_mₑ": {"in the ab plane": 0.71, "along c": 0.64}, "electron_density_of_states_mass_mₑ": 2.3, "effective_density_of_conduction_states_at_300_K_per_cm3": 8.5e+19, "conduction_bottom_at": "near k = (0.2, 0.2, 0)", "distance_to_the_next_conduction_band_eV": 0.79, "hole_mass_mₑ": 0.97, "hole_masses_by_direction_mₑ": {"in the ab plane": 0.77, "along c": 1.9}, "hole_density_of_states_mass_mₑ": 1.0, "effective_density_of_valence_states_at_300_K_per_cm3": 2.6e+19, "valence_top_at": "zone-boundary point k = (0, 0, 1.5)", "distance_to_the_next_valence_band_eV": 1.44}, "ground_state": {"method": "r²SCAN+rVV10", "program": "dft", "energy_above_hull_meV_per_atom": 56, "magnetic_order": "none"}, "run_times": {"this_property": ["r²SCAN+rVV10 single point with band energies, 5 runs (3 atoms, 432 k-points): from 8 s (bands at 98 k-points) to 14 s (bands at 246 k-points) on 4 vCPUs (AMD EPYC), summing to 52 s.", "BoltzTraP2, band interpolation and Boltzmann transport (3 atoms, 2 bands, 591 irreducible k-points): 14 s on 4 vCPUs (AMD EPYC).", "Together these used 4.4 vCPU-minutes."]}}